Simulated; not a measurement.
{"formula": "Tl2Ni3PtSe6", "space_group": "P-3m1", "property": "spin–orbit splittings at the band edges", "method": {"name": "r²SCAN with spin–orbit coupling", "program": "dft", "known_error": "In our tests on 11 semiconductors with no atom heavier than tellurium, r²SCAN's split-off energies were typically 5% under the measured ones (in Carrier and Wei, arXiv:cond-mat/0403409), while its gaps are usually too narrow, and its spin splittings have had only one test against measurement (Sakano et al., arXiv:1205.3005)."}, "notes": ["The bands, and so the gap, were made self-consistent with spin–orbit coupling, with no atom moved.", "The crystal has an inversion, which with time reversal keeps every level twofold, so no band's spins are split.", "Coordinates of k are in the reciprocal axes of the conventional cell."], "caution": "The crystal's structure or ground state is in some doubt; see the notes after the results.", "values": {"r²SCAN_gap_without_the_coupling_eV": 0.15, "r²SCAN_gap_with_the_coupling_eV": 0.12, "valence_top_at": "near k = (0, 0, 0.34)", "conduction_bottom_at": "H", "valence_spin_splitting_meV": 0, "valence_spin_splitting_coefficient_α_eV_Å": 0, "conduction_spin_splitting_meV": 0, "conduction_spin_splitting_coefficient_α_eV_Å": 0}, "structure": {"cell": {"a": 7.205, "c": 5.998}, "sites": [["Tl", "2d", "1/3", "2/3", 0.3372], ["Ni", "3e", 0.5, 0, 0], ["Pt", "1a", 0, 0, 0], ["Se", "6i", 0.1767, 0.8233, 0.8019]], "relaxed_in": "r²SCAN", "starting_structure": "a calculated one from the Open Quantum Materials Database"}, "ground_state": {"method": "r²SCAN", "program": "dft", "energy_above_hull_meV_per_atom": 11, "magnetic_order": "none"}, "notes_on_the_results": {"notes": ["Without the coupling, neither edge is a threefold level that lies clear of the other bands, so no split-off energy is given.", "The remaining notes are on the crystal's structure and ground state.", "Without spin–orbit coupling, a narrow gap in r²SCAN of a compound of Sb, Te, Hg or Tl can be too wide as well as too narrow."]}, "run_times": {"this_property": ["r²SCAN+SOC single point with band energies (12 atoms, 80 k-points, with a search for the band edges over many further k-points): 23 s on 16 vCPUs (Intel Xeon)."]}}